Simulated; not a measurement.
{"step": "AlH(CH3)2* → AlH(CH3)* + CH3*", "covered_by": "F*, 21 in the cell, or 15.0 a nm²", "face": "Al₃Ti(110)", "about": "Part of a network of reactions for the thermal atomic layer deposition of Al3Ti on itself. The slab was cut from the crystal at rev-vdW-DF2's lattice (a = 3.833, c = 8.610 Å), and is 8.1 Å thick, with its lowest 57% of atoms held and Al outermost. In rev-vdW-DF2 it had the lowest surface energy of 23 endings of 9 low-index faces that aren't polar, each in its smallest cell, at chemical potentials midway between those of the film's equilibria with its two neighbouring solids. In rev-vdW-DF2's tests of this slab with Cl, CO and an adatom, a finer k-mesh than the energies' moved an energy of adsorption by up to 0.03 eV (1.9%), a wider cell (where the site was the same) by 0.007 eV (0.5%), and more held layers by 0.07 eV (4.5%), where the percentages are of those energies' mean size.", "method": "Plane-wave PAW DFT in our DFT code. rev-vdW-DF2 made the structures and vibrations, from starts that learned potentials proposed, and r²SCAN+rVV10, optB88-vdW and RPBE are single points on those structures. optB88-vdW is close kin to rev-vdW-DF2, so their agreement shows little. RPBE has no dispersion, so it binds large fragments too weakly, to the slab and to each other. A star marks what is adsorbed. Energies are electronic, with no zero-point energy unless they say so. PET-MAD ran with D3 dispersion. The slab is Al66Ti18, with its lowest 48 atoms held, in a cell of 1.40 nm² by 27.5 Å, with a dipole correction. Its k-mesh is 2×2 shifted for structures and 3×3 shifted for energies, which are extrapolated from a Gaussian smearing of 0.2 eV. Each energy had a search for lower electronic states. rev-vdW-DF2's also tested for a magnet, and the other methods have spin only where it found one. In a bond or a structure the slab's atoms are marked (s) and the layer's (l), and z is from the slab's highest atom under the layer alone. Atoms count as bonded within 1.22 times the sum of their covalent radii plus 0.1 Å, and hollows of different stacking aren't told apart. Wavenumbers are with the slab held still, so by the reduced mass the stretch of a bond to one of its atoms is too low, by up to about half where that atom is much the lighter. The layer is held still too, so the stretch of a heavy atom's bond to one of its light atoms can be several times too low. The layer's copies are spectators, and whatever the equation names is added to them. Every structure has that same count, which stay whole on the slab but are arranged anew, and its energy is taken against the layer alone, as its own search arranged it, which needn't be the lowest way. What is added can squeeze the spectators into the rest of a small cell, which can cost more than on a wide face at this coverage. Only a metal atom that is added, bare or in a complex, may bond to spectators, and not if one of its ligands is their like. Any other bond to one counts as another species, and so as another step. Whether such a layer would form, or last at a process's temperature, isn't tested here. Each reactant and product is at its lowest found, in a cell of its own with the whole layer. But AlH(CH3)2* was sought by landing the free molecule, so a lower form may lie behind a barrier. A path may pass through such a form, and the values still count from the given one.", "the_layer_alone_in_rev-vdW-DF2": {"copies_by_their_bonds": {"F to 2 Al": 16, "F to 1 Al and 1 Ti": 4, "F to 2 Al and 1 Ti": 1}, "it_rebuilds_the_face": "It moves atoms of the slab by up to about 1.3 Å."}, "search": "The learned potential PET-MAD began 36 scans and 80 guesses with the bonds half made, tried tops in 112 further arrangements of the spectators, and refined the lowest. DFT tried 1 of its lowest paths, and a lower one may exist. Moves between sites, of the spectators too, are taken to be faster than the step.", "known_errors": ["Against 15 barriers of small molecules on Ru, Rh, Ir and NiAl, derived from measurements (three are those of functionals that match molecular beams, one of them RPBE), the mean absolute error was 0.41 eV (46% of the mean size) in rev-vdW-DF2, 0.50 (55%) in r²SCAN+rVV10, 0.35 (39%) in optB88-vdW and 0.16 (18%) in RPBE. On average rev-vdW-DF2 put the 7 from the gas 0.56 eV (77%) too low, the 5 splittings on the surface 0.29 eV (31%) too low and the 3 recombinations 0.28 eV (22%) too high. In rev-vdW-DF2, 29 differences between them of over 0.2 eV (0.87 on average) were 58% off, and 86% had the right sign. So rev-vdW-DF2 missed our pass mark (0.2 eV and 25%, with differences under 50% off and 85% right in sign). RPBE met it. Trends between faces are barely tested. No measured case had a halogen, a precursor or a large ligand, or was on Mo or a silicide.", "In all 26 whole reactions that were checked against tabulated enthalpies (of metal halides, carbonyls and RuO₄), all four methods put the way from the gaseous precursor to the film too far uphill, by a mean 1.6 to 1.9 eV a molecule (47% to 57% of the mean size). Their spread doesn't show this error, and how it's shared among the steps is unknown.", "That check is of clean faces. Among spectators only two values were checked, water's binding among O on Ru and CO's barrier to burning among O on Rh (with 0.44 of a layer, against the measured 0.5), and the mean absolute error was 0.18 eV (20% of the mean size) in rev-vdW-DF2, 0.33 (37%) in r²SCAN+rVV10, 0.18 (21%) in optB88-vdW and 0.27 (30%) in RPBE. These are too few for a pass.", "A lower arrangement may exist. A fragment that is no step's reactant has seldom had such a start.", "Of 161 random states and tops on covered faces, a search twice as long from another seed found one lower by over 0.1 eV for 29 (18%), by 1.12 eV at most, and only a higher one for 25. It found one for 1 of the 2 that had none.", "In 14 random cases with no spin in the narrower cells, VASP's r²SCAN+rVV10 gave the saddles' heights over their two ends within 0.008 eV of this program's on average (1.0% of their mean size), and 0.04 eV at worst."], "outcome": "The top is a saddle that was converged on DFT's forces, with a negative curvature along its mode. DFT relaxations from its two sides gave the structures before and after it. Those could stop at 0.05 eV/Å, so either may be a shelf and no true minimum. The saddle's mode hardly changes the reacting Al–C distance, so it's mainly another motion, such as a turn, a slide or an approach to the slab.", "top_above_the_reactants_eV": {"covered": {"rev-vdW-DF2": 1.58, "r²SCAN+rVV10": 1.6, "optB88-vdW": 1.62, "RPBE": 1.59, "range": "0.04 eV, 3% of their mean size (0.04 eV without RPBE)"}, "clean": {"rev-vdW-DF2": 0.0, "r²SCAN+rVV10": 0.0, "optB88-vdW": 0.0, "RPBE": 0.0}}, "top_above_the_free_molecule_eV": {"covered": {"rev-vdW-DF2": 0.61, "r²SCAN+rVV10": 0.46, "optB88-vdW": 0.48, "RPBE": 1.43, "range": "0.97 eV, 130% of their mean size (0.15 eV without RPBE)", "signs": "agree"}, "clean": {"rev-vdW-DF2": -1.48, "r²SCAN+rVV10": -1.71, "optB88-vdW": -1.43, "RPBE": -0.81}}, "top_above_the_products_eV": {"covered": {"rev-vdW-DF2": 2.88, "r²SCAN+rVV10": 2.94, "optB88-vdW": 2.98, "RPBE": 3.21, "range": "0.33 eV, 11% of their mean size (0.10 eV without RPBE)"}, "clean": {"rev-vdW-DF2": -0.04, "r²SCAN+rVV10": -0.12, "optB88-vdW": -0.02, "RPBE": 0.09}}, "reaction_energy_eV": {"covered": {"rev-vdW-DF2": -1.3, "r²SCAN+rVV10": -1.33, "optB88-vdW": -1.36, "RPBE": -1.62, "range": "0.32 eV, 23% of their mean size (0.06 eV without RPBE)", "signs": "agree"}, "clean": {"rev-vdW-DF2": 0.04, "r²SCAN+rVV10": 0.12, "optB88-vdW": 0.02, "RPBE": -0.09}}, "rise_of_the_top_from_the_clean_face_eV": {"rev-vdW-DF2": 2.09, "r²SCAN+rVV10": 2.17, "optB88-vdW": 1.91, "RPBE": 2.24, "range": "0.33 eV, 16% of their mean size (0.26 eV without RPBE)", "signs": "agree"}, "rates": {"about": "By transition-state theory, at kT/h over the highest in free energy of the top and the two sides, with no tunnelling, diffusion or count of equivalent paths. Where two fragments meet, a constant is per site, and is to be multiplied by both coverages. The adsorbate's atoms vibrate harmonically on a rigid slab, with imaginary modes and those under 50 cm⁻¹ raised to that, which understates the entropy of what is loosely bound. They leave out the layer's own vibrations and the entropy of its arrangements.", "°C": [200, 300, 400], "forward": {"rev-vdW-DF2_zero_point_change_to_the_top_eV": 0.0, "rev-vdW-DF2_prefactor_over_the_top_at_300_°C_per_s": "1.5e+12", "log10_rate_constant_per_s": {"rev-vdW-DF2": [-4.7, -1.8, 0.3], "r²SCAN+rVV10": [-4.9, -2.0, 0.2], "optB88-vdW": [-5.2, -2.1, 0.0], "RPBE": [-4.8, -1.9, 0.2], "range": [0.5, 0.3, 0.3], "range_without_RPBE": [0.5, 0.3, 0.3]}}, "backward": {"rev-vdW-DF2_zero_point_change_to_the_top_eV": 0.0, "rev-vdW-DF2_prefactor_over_the_top_at_300_°C_per_s": "4.7e+11", "log10_rate_constant_per_s": {"rev-vdW-DF2": [-19.0, -13.7, -9.9], "r²SCAN+rVV10": [-19.6, -14.1, -10.3], "optB88-vdW": [-20.1, -14.6, -10.7], "RPBE": [-22.5, -16.5, -12.4], "range": [3.5, 2.8, 2.5], "range_without_RPBE": [1.1, 0.9, 0.8]}}, "from_the_gas": {"about": "Of an ideal gas that is trapped at every collision, and then either leaves or takes this step, on 15 sites a nm². It assumes a free way to where the path begins, which may be a ready hole in the layer, so the real chance may be orders of magnitude lower.", "collisions_per_site_and_s_at_10_Pa": [11000.0, 9600.0, 8900.0], "log10_chance_per_collision_if_the_way_in_is_free": {"rev-vdW-DF2": [-13.9, -12.5, -11.5], "r²SCAN+rVV10": [-12.3, -11.2, -10.4], "optB88-vdW": [-12.6, -11.4, -10.6], "RPBE": [-22.7, -19.8, -17.7], "range": [10.4, 8.6, 7.3], "range_without_RPBE": [1.6, 1.3, 1.1]}}}, "in_rev-vdW-DF2": {"apart": {"AlH(CH3)2*": "H to 1 Al; Al to a spectator's F", "AlH(CH3)*": "no bond to the slab; Al to a spectator's F (×2)", "CH3*": "C to 1 Al"}, "along_the_path": {"before": {"eV_against_the_top_on_the_structures_mesh": -0.05, "parting_Al1–C6_Å": 2.27, "bonded": "C to 1 Al; Al to a spectator's F"}, "top": {"eV_against_the_top_on_the_structures_mesh": 0.0, "parting_Al1–C6_Å": 2.36, "bonded": "C to 1 Al; Al to a spectator's F"}, "after": {"eV_against_the_top_on_the_structures_mesh": -1.0, "parting_Al1–C6_Å": 3.85, "bonded": "C to 1 Al; Al to a spectator's F (×2)"}}, "at_the_top": {"bonds_to_the_slab_Å": {"C6–Al(s)": [2.04]}, "own_bonds_Å": {"Al1–C2": 1.95, "Al1–C6": 2.36, "Al1–H10": 1.58}, "bader_charge_e": 0.13, "bader_charges_e": {"Al1": 2.31, "C2": -0.74, "C6": -0.77}, "work_function_eV": {"the_layer_alone": 4.83, "with_it": 4.48}, "wavenumbers_cm-1": "41 75 96 140 151 193 239 331 342 443 522 555 649 667 693 728 891 914 1199 1400 1403 1405 1410 1913 2898 2936 3003 3011 3039 3058", "to_the_nearest_spectators_Å": ["Al1–F(l) 1.80", "H9–F(l) 2.43", "H9–F(l) 2.87"], "structure_Å": "Al1 0.00 0.00 3.04; C2 1.52 1.04 3.65; H3 2.06 0.54 4.48; H4 2.25 1.22 2.84; H5 1.19 2.02 4.03; C6 0.75 -2.00 2.04; H7 1.07 -2.65 2.87; H8 -0.34 -1.84 2.07; H9 1.42 -1.14 1.93; H10 -1.32 -0.38 3.82; Al(s) 0.82 -2.90 0.21; F(l) -0.39 0.50 1.35; F(l) 2.60 0.23 0.30; F(l) 4.03 -1.90 1.02"}}, "notes": ["AlH(CH3)2* is bound differently on the clean face (Al to 2 Al and 1 Ti; C to 1 Al; H to 1 Al), so the two faces' values are of unlike states.", "AlH(CH3)* is bound differently on the clean face (Al to 3 Al and 1 Ti; H to 1 Al), so the two faces' values are of unlike states.", "The clean face's top is no saddle.", "The two faces' tops are bound in unlike ways, so their difference includes a change of path.", "Where a top lies below the reactants or the products, the barrier is only the rise to the higher of those."], "doubts": ["Some of these results are doubtful; see the notes after them."], "notes_on_the_results": {"doubts": ["AlH(CH3)2*, with the layer, moves an atom of the slab by about 1.86 Å, so it doesn't simply lie on the face as that was cut.", "In rev-vdW-DF2 2 of 6 starts of AlH(CH3)2* didn't stay as they were. The lowest of those moved an atom of the surface by 1.9 Å, 0.21 eV below the given state, which may be short-lived.", "In rev-vdW-DF2 2 of 6 starts of AlH(CH3)2* on the clean face didn't stay as they were. The lowest of those became AlH(CH3)* + CH3*, 0.03 eV below the given state, which may be short-lived.", "AlH(CH3)*, with the layer, moves an atom of the slab by about 1.68 Å, so it doesn't simply lie on the face as that was cut.", "CH3*, with the layer, moves an atom of the slab by about 1.71 Å, so it doesn't simply lie on the face as that was cut.", "On a rigid slab the saddle has no imaginary mode, so its lowest one is left out of the rates.", "The top, with the layer, moves an atom of the slab by about 1.64 Å, so it doesn't simply lie on the face as that was cut."]}, "run_times": ["a search for a fragment's layers with the learned potential PET-MAD (114 atoms): 4,804 s on 16 vCPUs (AMD EPYC).", "anneals by molecular dynamics, and relaxations with a learned potential, and not DFT (105 atoms): 137 s on one shared H100.", "relaxations with a learned potential, and not DFT (105 atoms): 3 s on one shared H100.", "rev-vdW-DF2 relaxation of a slab in our DFT code, 5 runs (105 atoms): 86 to 182 s each on 16 vCPUs (AMD EPYC, Intel Xeon).", "rev-vdW-DF2 single point on a slab in our DFT code, with a search for lower electronic states, 4 runs (105 to 115 atoms): 20 to 655 s each on 16 vCPUs (AMD EPYC, Intel Xeon).", "a search for a fragment's poses with the learned potential PET-MAD (94 atoms): 1,845 s on 16 vCPUs (Intel Xeon).", "a search for a step's saddles with the learned potential PET-MAD, 2 runs (94 to 115 atoms): 963 to 6,518 s each on 16 vCPUs (AMD EPYC, Intel Xeon).", "a search for a fragment's poses among spectators with the learned potential PET-MAD (115 atoms): 1,660 s on 16 vCPUs (AMD EPYC).", "rev-vdW-DF2 search for a saddle and its ends in our DFT code, with the learned potential PET-MAD choosing the steps (115 atoms): 1,042 s on 16 vCPUs (Intel Xeon).", "r²SCAN+rVV10 single point on a slab in our DFT code, with a search for lower electronic states, 2 runs (105 to 115 atoms): 124 to 387 s each on 16 vCPUs (AMD EPYC, Intel Xeon).", "optB88-vdW single point on a slab in our DFT code, with a search for lower electronic states, 2 runs (105 to 115 atoms): 43 to 59 s each on 16 vCPUs (AMD EPYC).", "RPBE single point on a slab in our DFT code, with a search for lower electronic states, 2 runs (105 to 115 atoms): 44 to 46 s each on 16 vCPUs (AMD EPYC).", "rev-vdW-DF2 force constants of an adsorbate by finite differences in our DFT code, 2 runs (115 atoms): 463 to 878 s each on 16 vCPUs (AMD EPYC, Intel Xeon)."]}